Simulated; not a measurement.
{"formula": "Pd5AuAs2", "space_group": "Immm", "property": "orbital make-up of the electronic states", "method": {"name": "r²SCAN, with Löwdin's projections of the states", "program": "our DFT code", "known_error": "In our tests on 61 crystals, our DFT code and VASP agreed within 0.05 eV on a centre and 1 point on a share nine times in ten, but another choice of orbitals often changes a share by 10 to 60% of itself, and typically moves a centre by 0.1 eV, or by 0.3 for an early metal's d and 0.7 for a metal's p."}, "notes": ["Our DFT code projects the states on free atoms' orbitals, made orthogonal by Löwdin's method, and our own script averages over energy, so counts and shares are approximate.", "A shell's centre is the mean energy of the middle 80% of its filled states, over all its element's atoms, and its marks are the means around their 10% and 90% points. Its count includes its share of the bonds, so a formally empty shell has one too.", "Energies are from the Fermi level, and states are counted down to −12 eV, or −17 for As 4s and As 4p. A shell may have gaps between its marks, so its centre is a mean and needn't be a level. Weight in a distant band can pull a mark far out, and the centre too.", "Densities of states are of both spins, and are converged to about 5%, except beside narrow peaks and in dips. Those at the Fermi level are averaged over about 0.1 eV, so beside a steep edge they take in its tail.", "The rest of the states lies in shells that aren't named, such as most elements' outer s, or in no orbital, as between the atoms. Most metals' empty p shells aren't projected on, so their neighbours' counts and shares take in part of that weight.", "These states are calculated without spin–orbit coupling, which would split Au 5d."], "caution": "The crystal's structure or ground state is in some doubt; see the notes after the results.", "values": {"filled_shells": {"Pd 4d": {"electrons_per_atom": 9.2, "centre_eV": -3.05, "lower_mark_eV": -5.2, "upper_mark_eV": -1.2}, "Au 5d": {"electrons_per_atom": 9.8, "centre_eV": -3.79, "lower_mark_eV": -5.1, "upper_mark_eV": -1.9}, "As 4s": {"electrons_per_atom": 1.6, "centre_eV": -12.02, "lower_mark_eV": -13.0, "upper_mark_eV": -5.1}, "As 4p": {"electrons_per_atom": 3.4, "centre_eV": -4.64, "lower_mark_eV": -6.4, "upper_mark_eV": -0.7}}, "states_at_the_fermi_level_per_eV_per_atom": 0.41, "mean_states_per_eV_per_atom_in_ranges_from_the_fermi_level": {"−1.5 to 0 eV": 0.75, "−0.3 to 0 eV": 0.51, "0 to 0.3 eV": 0.39, "0 to 1.5 eV": 0.38}, "shares_at_the_fermi_level_percent": {"Pd 4d": 48, "As 4p": 30, "As 4s": 4, "Au 5d": 3, "the rest": 14}, "states_at_the_fermi_level_per_eV_per_atom_of_its_element": {"Pd 4d": 0.32, "Au 5d": 0.11, "As 4s": 0.065, "As 4p": 0.51}}, "structure": {"cell": {"a": 3.668, "b": 5.991, "c": 12.011}, "sites": [["Pd", "2a", 0, 0, 0], ["Pd", "8l", 0, 0.2495, 0.368], ["Au", "2d", 0.5, 0, 0.5], ["As", "4i", 0, 0, 0.205]], "relaxed_in": "r²SCAN", "starting_structure": "a calculated one from the Alexandria database"}, "ground_state": {"method": "r²SCAN", "program": "our DFT code", "energy_above_hull_meV_per_atom": 42, "magnetic_order": "none"}, "notes_on_the_results": {"notes": ["Within 1.5 eV of the Fermi level the density of states, per eV and atom and averaged over about 0.1 eV, is highest (1.51) at −1.30 eV. Within 1.5 eV of the Fermi level it is lowest (0.33) at +0.85 eV.", "The remaining notes are on the crystal's structure and ground state.", "The crystal's relaxation moved far from the starting structure."]}, "run_times": {"this_property": ["Our DFT code, r²SCAN single point with density of states (8 atoms, 10×10×10 k-mesh, 19×19×19 k-mesh for the density of states): 53 s on 16 vCPUs (AMD EPYC)."]}}